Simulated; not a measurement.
{"formula": "KMgVBr6", "space_group": "C2/c", "property": "refractive index and optical absorption", "method": {"name": "r²SCAN+U+rVV10 by independent particles, moved to HSE06's gap, without excitons, local fields, phonons or spin–orbit coupling", "program": "dft", "known_error": "We have no test on magnets, and in our tests on 54 other crystals with direct gaps over 1.2 eV, it missed the refractive index measured below the gap by 3% on average."}, "notes": ["In a magnet one shift for all transitions is crude, and those within an ion's own shell, which colour many such crystals, are missing.", "The onsets share the error of HSE06's gap. In our tests on 44 magnetic insulators of 3d metals, HSE06 missed the measured gap, mostly an edge of absorption, by 0.7 eV on average, and was usually too wide.", "Coordinates of k are in the reciprocal axes of the conventional cell.", "The remaining notes are on the crystal's structure and ground state.", "In our tests on five chlorides and bromides, the gap in r²SCAN with a U was up to 1.5 eV too narrow.", "r²SCAN+U+rVV10 can choose the wrong magnetic order, or give one to a crystal that really has none.", "With a U, an order of the d orbitals can distort a crystal far more than it really does."], "caution": "The crystal's structure or ground state is in some doubt; see the notes after the results.", "structure": {"cell": {"a": 6.745, "b": 11.691, "c": 14.035, "beta": 90.44}, "sites": [["K", "4a", 0, 0, 0], ["Mg", "4e", 0, 0.3335, 0.25], ["V", "4e", 0, 0.6679, 0.25], ["Br", "8f", 0.1254, 0.4944, 0.8575], ["Br", "8f", 0.1766, 0.1882, 0.8564], ["Br", "8f", 0.1924, 0.1812, 0.3558]], "relaxed_in": "r²SCAN+U+rVV10 (U = 1 eV on V)", "starting_structure": "a calculated one from the Alexandria database"}, "values": {"refractive_index_at_long_wavelengths": 1.82, "electronic_permittivity": 3.33, "refractive_index_at_589_nm": 1.89, "refractive_index_at_589_nm_by_polarisation": {"at 15° from c": 1.85, "along b": 1.9, "at 16° from a": 1.9}, "birefringence_at_long_wavelengths": 0.032, "birefringence_at_589_nm": 0.05, "abbe_number": null, "onset_of_direct_absorption_at_1_per_μm_eV": 2.71, "onset_above_band_gap_eV": 0.07, "onset_of_direct_absorption_at_10_per_μm_eV": 4.57, "direct_absorption_at_589_nm_per_μm": 0, "efficiency_of_an_ideal_solar_cell_0.5_μm_thick_by_direct_absorption_percent": 6.7}, "ground_state": {"method": "r²SCAN+U+rVV10", "program": "dft", "energy_above_hull_meV_per_atom": 27, "magnetic_order": "ferromagnetic", "kind_of_order_is_decided_in_this_method": false}, "notes_on_the_results": {"notes": ["Every transition is moved up by 1.26 eV, which makes the least direct gap 2.68 eV, as in HSE06. The band gap in HSE06 is 2.64 eV, and without phonons nothing is absorbed between the two.", "The transition across r²SCAN+U+rVV10's least direct gap, at a point near k = (0, 1, 0.39), is weak: its Kane energy 2|p|²/m is 0.04 eV, as a mean over polarisations. Several states lie at each end, and the Kane energy is summed over those at one end. The first transition at that point whose mean Kane energy is 1 eV or more lies 2.78 eV higher.", "Some polarisation reaches 1 per μm at 2.68 eV, and at 3.28 eV all of them do, a spread of 0.60 eV. The first polarisation lies nearly perpendicular to the bc plane and the last along b, 90° apart. In between, the strongest absorption falls back to 0.12 per μm, at 3.17 eV.", "Up to 10 eV, the mean ε₂, smoothed by 0.1 eV, has 6 peaks, of which the lowest in energy and the most prominent are 0.24 at 2.8 eV, 2.6 at 6.2 eV, 1.8 at 7.2 eV and 1.7 at 8.1 eV.", "The mean index rises by 0.0658 from 656 to 486 nm, for an Abbe number of 13.5, which doesn't count, since the crystal absorbs at or near those wavelengths.", "Sunlight (AM1.5G) offers 4.6 mA/cm² above the band gap of 2.64 eV, of which a film 500 nm thick on a mirror, with no reflection at its front, absorbs 3.1. With only the radiative loss of a perfect absorber with that gap, a film's efficiency would be 6.7%.", "The remaining notes are on the crystal's structure and ground state.", "The crystal's relaxation began in space group P-31c with 18 atoms in the primitive cell, and didn't keep that symmetry.", "The magnetic order is undecided, since the lowest states are too close to rank with confidence."]}, "run_times": {"this_property": ["HSE06 single point with band energies (18 atoms, 18 k-points, bands at 6 k-points, spin-polarised): 1.9 min on 16 vCPUs (Intel Xeon).", "r²SCAN+U+rVV10 single point with independent-particle optics (18 atoms, 75 k-points, 183 bands, k·p interpolation between the k-points, spin-polarised): 3.4 min on 16 vCPUs (Intel Xeon).", "r²SCAN+U+rVV10 single point with independent-particle optics (18 atoms, 75 k-points, 1 k-point for the optics, 39 empty bands, spin-polarised): 81 s on 16 vCPUs (Intel Xeon).", "Together these used 1.8 vCPU-hours."]}}